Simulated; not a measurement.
{"formula": "RbAg2As3Se6", "space_group": "P2_1/c", "property": "relaxed structure and formation energy", "method": {"name": "r²SCAN+rVV10", "program": "dft"}, "notes": ["A learned potential took the relaxation's first steps, and DFT finished it. No distortion of lower symmetry was looked for, except any that an order of spins or orbitals brings, so the crystal may be unstable against one.", "The hull is built from a list of measured and predicted phases of these elements, in the same method. Most of those were relaxed by a learned potential and then loosely by DFT, which in a few left the potential's cell as it was.", "In our tests the cohesive energies of 22 transition metals missed by 0.4 eV per atom on average, and a compound carries its elements' errors in proportion.", "A label such as Ag1 counts that element's sites, in the structure's order.", "The formation energy is relative to bcc Rb, fcc Ag, grey As and trigonal Se.", "Our list of phases has no other structure of this formula, so none was compared.", "r²SCAN+rVV10 puts Cu's and Ag's filled d levels too high, so such a compound's gap is typically 0.6 to 1.1 eV too narrow, and can close."], "values": {"formation_energy_eV_per_atom": -0.344, "energy_above_hull_meV_per_atom": 0, "cohesive_energy_eV_per_atom": 3.06, "band_gap_eV": 1.33, "gap_is_direct": false, "least_direct_gap_eV": 1.41, "density_g_per_cm3": 5.13, "volume_Å3_per_atom": 26.96, "magnetic_order": "none", "dimensions_of_bonding": 3, "is_polar": false, "nearest_neighbours_Å": {"As–Se": 2.36, "Ag–Se": 2.57, "Rb–Se": 3.52}, "neighbours": {"Rb": "9 Se at 3.52 to 3.86 Å and 3 As (1 at 3.88, 1 at 3.93 and 1 at 4.03 Å) [2 more As at 4.33 to 4.44 Å]", "Ag1": "4 Se (3 at 2.57 to 2.70 and 1 at 3.28 Å) and 1 Ag at 2.93 Å [AgSe₄, all to one side, with angles of 74 to 138°; 1 more Se at 3.68 Å]", "Ag2": "6 Se (3 at 2.57 to 2.82 and 3 at 3.17 to 3.58 Å) and 1 Ag at 2.88 Å [1 more Se at 4.13 Å]", "As1, As2 and As3": "3 Se at 2.36 to 2.45 Å and 1 Rb at 3.88 to 4.03 Å", "Se1 and Se2": "2 As at 2.42 to 2.45 Å (89 to 90° apart), 1 Ag at 3.28 to 3.55 Å and 2 Rb at 3.52 to 3.85 Å", "Se3": "1 As at 2.37 Å, 3 Ag (1 at 2.57, 1 at 2.82 and 1 at 3.17 Å) and 1 Rb at 3.81 Å", "Se4 and Se6": "1 As at 2.36 Å, 2 Ag at 2.57 to 2.70 Å and 1 Rb at 3.63 to 3.70 Å", "Se5": "2 As at 2.42 and 2.44 Å (89° apart) and 2 Rb at 3.82 and 3.86 Å"}, "shortest_distances_of_other_pairs_Å": {"Ag–As": 3.41}, "lowest_mixture_of_other_formulas": [{"formula": "AgAsSe2", "space_group": "R-3", "share_of_atoms": 0.5, "formation_energy_eV_per_atom": -0.141, "structure_is_by_analogy": true}, {"formula": "Rb2AgAs3Se6", "space_group": "P2_1/c", "share_of_atoms": 0.5, "formation_energy_eV_per_atom": -0.543, "structure_is_from": "the Materials Project"}], "energy_above_that_mixture_meV_per_atom": -2}, "measured": ["Measured at an unlisted temperature: a = 9.940 Å, b = 7.571 Å, c = 19.757 Å and β = 119.48° (Wachhold and Kanatzidis, Inorganic Chemistry, 1999; COD 4331403). The relaxed volume is the same. In the measured cell, the relaxed fractional coordinates put every atom within 0.06 Å of its measured place. One Ag atom's nearest Ag in the measured crystal lies at 3.03 Å, and in the relaxed one those two lie 2.94 Å apart. Either the calculation or the measurement may be at fault, since published coordinates are often much less sure than the cell.", "Measured: volume 26.97 Å³/atom (diffraction)."], "structure": {"cell": {"a": 9.901, "b": 7.587, "c": 19.84, "beta": 119.74}, "sites": [["Rb", "4e", 0.1591, 0.1827, 0.1681], ["Ag", "4e", 0.3517, 0.0095, -0.0002], ["Ag", "4e", 0.4525, 0.0327, 0.4197], ["As", "4e", 0.048, 0.1528, 0.3531], ["As", "4e", 0.2082, 0.6168, 0.0795], ["As", "4e", 0.3453, 0.6284, 0.2752], ["Se", "4e", 0.0176, 0.1969, 0.953], ["Se", "4e", 0.1349, 0.6924, 0.7662], ["Se", "4e", 0.2582, 0.6881, 0.9779], ["Se", "4e", 0.2715, 0.1985, 0.8699], ["Se", "4e", 0.4098, 0.718, 0.687], ["Se", "4e", 0.4481, 0.2439, 0.1086]], "relaxed_in": "r²SCAN+rVV10", "before_relaxation": {"source": "a measured one from the Crystallography Open Database", "space_group": "P2_1/c", "cell": {"a": 9.94, "b": 7.571, "c": 19.757, "beta": 119.48}, "sites": [["Rb", "4e", 0.1593, 0.182, 0.1671], ["Ag", "4e", 0.3483, 0.0115, 0.0006], ["Ag", "4e", 0.4476, 0.0379, 0.4181], ["As", "4e", 0.0465, 0.1495, 0.3528], ["As", "4e", 0.2101, 0.6134, 0.0801], ["As", "4e", 0.3464, 0.6276, 0.2763], ["Se", "4e", 0.0139, 0.2021, 0.9523], ["Se", "4e", 0.135, 0.6951, 0.7654], ["Se", "4e", 0.2588, 0.6885, 0.9785], ["Se", "4e", 0.2653, 0.1984, 0.8682], ["Se", "4e", 0.4077, 0.7197, 0.6867], ["Se", "4e", 0.4522, 0.2477, 0.1088]]}}, "notes_on_the_results": {"notes": ["Through its 4 Se, Ag1 shares an edge with 1 As, and corners with 4 Ag (Ag–Se–Ag 97 to 115°) and 3 As. Through its 6 Se, Ag2 shares edges with 1 Ag and 2 As, and corners with 4 Ag (Ag–Se–Ag 97 to 115°) and 4 As. Through their 3 Se, As1 and As3 each share an edge with 1 Ag, and corners with 2 Ag and 2 As (As–Se–As 89 to 90°). Through its 3 Se, As2 shares an edge with 1 Ag, and corners with 3 Ag and 2 As (As–Se–As 89°). That count leaves out Rb.", "The relaxed crystal is itself among the listed phases, one from the Materials Project, and the Materials Project or the COD lists a sample in its space group.", "No moments survive from a start with parallel spins.", "The band gap is indirect, from Γ to a point near k = (0.39, 0, −0.22). At their nearest, the two edges' k-points lie 0.25 Å⁻¹ apart. The least direct gap lies at a point near k = (0, 0, 0.17). Here k is in the reciprocal axes of the conventional cell."], "on_the_method": {"known_error": "On compounds with a large volume per atom in our tests, it missed measured formation enthalpies by 0.06 eV per atom and volumes by 1.7% on average. Its competing phases and elements may have used any of our builds. Put on one zero, their energies agreed within 0.13 meV per atom in nine of ten, but about one magnetic run in fifty ended in another state."}}, "run_times": {"relaxation_and_ground_state": ["The learned potential PET-MAD, first guess at the structure, which DFT may not use (48 atoms): 17 s on 4 vCPUs (AMD EPYC).", "r²SCAN+rVV10 single point, 2 runs (48 atoms): 18 s (36 k-points) and 57 s (8 k-points, spin-polarised) on 16 vCPUs.", "r²SCAN+rVV10 relaxation (48 atoms, 8 k-points, 9 steps): 25 s on 16 vCPUs (AMD EPYC).", "r²SCAN+rVV10 single point with band energies, 3 runs (48 atoms, 8 k-points): from 33 s (bands at 33 k-points) to 95 s (bands at 31 k-points) on 16 vCPUs, summing to 3.5 min.", "Together these used 83 vCPU-minutes."]}}